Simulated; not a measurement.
{"formula": "Cu2Al2TeSe3", "space_group": "C2", "property": "Raman spectrum", "method": {"name": "harmonic modes at Γ, from force constants, Born charges and Raman tensors by perturbation theory in r²SCAN, with Placzek's formula for a powder's areas at 532 nm and 300 K, off resonance", "program": "The DFT code, with our own scripts for the modes, their symmetries and their areas", "known_error": "In our tests on 40 insulators, half of 110 measured Raman lines were met within 1.4%, and nine in ten within 7%; the line of largest area was the one that is measured strongest in 8 of 10 crystals (whose spectra we took from memory), and no efficiency was set against a measured one."}, "notes": ["Strongest means of largest area. Widths aren't calculated, and a narrow line may stand taller.", "Only a few kinds of bond are examined in naming a mode's motion, so it may also stretch others.", "Copper's filled 3d levels lie too high in r²SCAN, which often makes the gap far too narrow, so the electrons' response may be several times too large.", "Stability away from Γ wasn't calculated.", "The values leave out spin–orbit coupling.", "The remaining notes are on the crystal's structure and ground state.", "r²SCAN puts Cu's and Ag's filled d levels too high, so such a compound's gap is typically 0.6 to 1.1 eV too narrow, and can close."], "caution": "Some of these results are doubtful; see the notes after them.", "values": {"lines_allowed_by_symmetry": 21, "strongest_line_cm-1": 172, "strongest_line_percent_of_area": 38, "strongest_line_efficiency_1e-9_per_cm_per_sr": 1800, "total_efficiency_1e-9_per_cm_per_sr": 4700, "lines": [{"frequency_cm-1": 63, "symmetry": "B", "area_percent_of_strongest": 7, "kinetic_energy_and_motion": "Cu 53%, Se 28%, Te 16%"}, {"frequency_cm-1": 63, "symmetry": "A", "area_percent_of_strongest": 3, "kinetic_energy_and_motion": "Cu 57%, Se 28%"}, {"frequency_cm-1": 87, "symmetry": "B", "area_percent_of_strongest": "<1", "kinetic_energy_and_motion": "Cu 39%, Te 27%, Se 21%"}, {"frequency_cm-1": 92, "symmetry": "A", "area_percent_of_strongest": 6, "kinetic_energy_and_motion": "Cu 62%, Se 19%"}, {"frequency_cm-1": 101, "symmetry": "B", "area_percent_of_strongest": 2, "kinetic_energy_and_motion": "Se 36%, Cu 26%, Te 23%"}, {"frequency_cm-1": 109, "symmetry": "A", "area_percent_of_strongest": 2, "kinetic_energy_and_motion": "Se 57%, Cu 22%, Al 19%"}, {"frequency_cm-1": 151, "symmetry": "B", "area_percent_of_strongest": 10, "kinetic_energy_and_motion": "Cu 51%, Se 39%; stretches Cu–Se"}, {"frequency_cm-1": 155, "symmetry": "A", "area_percent_of_strongest": 5, "kinetic_energy_and_motion": "Cu 64%, Te 26%"}, {"frequency_cm-1": 165, "symmetry": "B", "area_percent_of_strongest": "<1", "kinetic_energy_and_motion": "Se 48%, Te 39%"}, {"frequency_cm-1": 172, "symmetry": "A", "area_percent_of_strongest": 100, "kinetic_energy_and_motion": "Se 68%, Te 16%"}, {"frequency_cm-1": 177, "symmetry": "B", "area_percent_of_strongest": 12, "kinetic_energy_and_motion": "Se 47%, Cu 36%, Te 16%; stretches Cu–Se"}, {"frequency_cm-1": 178, "symmetry": "A", "area_percent_of_strongest": 21, "kinetic_energy_and_motion": "Se 65%, Cu 34%; stretches Cu–Se"}, {"frequency_cm-1": 180, "symmetry": "A", "area_percent_of_strongest": 59, "kinetic_energy_and_motion": "Se 73%, Cu 23%; stretches Cu–Se"}, {"frequency_cm-1": 186, "symmetry": "B", "area_percent_of_strongest": 25, "kinetic_energy_and_motion": "Se 62%, Cu 34%; stretches Cu–Se"}, {"frequency_cm-1": 197, "symmetry": "B", "area_percent_of_strongest": 4, "kinetic_energy_and_motion": "Se 85%"}, {"frequency_cm-1": 314, "symmetry": "B", "area_percent_of_strongest": "<1", "kinetic_energy_and_motion": "Al 79%"}, {"frequency_cm-1": 322, "symmetry": "A", "area_percent_of_strongest": 1, "kinetic_energy_and_motion": "Al 77%, Se 22%; stretches Al–Se"}, {"frequency_cm-1": 331, "symmetry": "B", "area_percent_of_strongest": "<1", "kinetic_energy_and_motion": "Al 75%, Se 24%; stretches Al–Se"}, {"frequency_cm-1": 342, "symmetry": "A", "area_percent_of_strongest": 2, "kinetic_energy_and_motion": "Al 89%"}, {"frequency_cm-1": 347, "symmetry": "B", "area_percent_of_strongest": "<1", "kinetic_energy_and_motion": "Al 85%; stretches Al–Se"}, {"frequency_cm-1": 359, "symmetry": "A", "area_percent_of_strongest": 1, "kinetic_energy_and_motion": "Al 89%; stretches Al–Se"}], "optical_modes_by_where_symmetry_allows_them": {"Raman and infrared": "10A + 11B"}, "mean_electronic_permittivity": 7.42}, "structure": {"cell": {"a": 12.59, "b": 5.707, "c": 5.71, "beta": 116.33}, "sites": [["Cu", "4c", 0.1308, 0, 0.8678], ["Al", "4c", 0.1294, 0.5241, 0.3908], ["Te", "2a", 0, 0.2559, 0], ["Se", "2b", 0, 0.7636, 0.5], ["Se", "4c", 0.25, 0.2647, 0.746]], "relaxed_in": "r²SCAN", "starting_structure": "a calculated one from the Open Quantum Materials Database"}, "ground_state": {"method": "r²SCAN", "program": "dft", "energy_above_hull_meV_per_atom": 16, "magnetic_order": "none"}, "notes_on_the_results": {"notes": ["In the vibration at 172 cm⁻¹, with the largest move of an atom taken as 0.1 Å, the first-order changes of length include +0.03 Å for Al–Se (2.41 to 2.43 Å long), −0.09 to +0.02 Å for Cu–Se (2.42 to 2.45 Å long, and changing most at 2.42), −0.03 Å for Cu–Te (2.55 Å long) and +0.04 Å for Al–Te (2.60 Å long).", "With a least direct gap of only 1.38 eV in r²SCAN, the Raman strengths are rough, and in our test a gap of 1.2 eV gave ZnO the wrong strongest line. They grow fast as a gap narrows, so any error in the gap shows in them, and a laser of 2.33 eV that is near the real gap, or above it, gives other strengths, by resonance.", "Polar modes are given at their transverse frequencies, with only the Raman area that is scattered within about 15 cm⁻¹ of those. Their longitudinal and oblique waves scatter at other frequencies, up to 374 cm⁻¹, and are left out of the lines, the total and the shares."]}, "run_times": {"this_property": ["r²SCAN DFPT Γ-point phonons, permittivity and Born charges with their ground state (8 atoms, 128 k-points, further k-points of its own for the field's response): 79 s on 16 vCPUs (AMD EPYC).", "r²SCAN DFPT Raman tensors and χ⁽²⁾ with their ground state (8 atoms, 4×4×4 k-mesh, 8×8×8 k-mesh for the density and further k-points of its own for the field's response): 8.8 min on 16 vCPUs (AMD EPYC).", "Together these used 2.7 vCPU-hours."]}}